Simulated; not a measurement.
{"formula": "Cs2PtC2", "space_group": "P-3m1", "property": "elastic stiffness", "method": {"name": "r²SCAN, from the stresses under strains of about 1% with the atoms relaxed, at 0 K", "program": "dft", "known_error": "In our tests of r²SCAN on semiconductors and insulators without moments, the bulk modulus was typically 6% from the measured one (167 crystals), and the shear modulus 4%, mostly too high (57)."}, "notes": ["The constants are the independent ones, in Voigt's notation, with x along a and y in the plane of a and b.", "The first three moduli are a polycrystal's, as Hill's means of Reuss's and Voigt's bounds, and they give the sound speeds and the Debye temperature. The hydrostatic bulk modulus is a single crystal's, in the limit of zero pressure. The minimum conductivity is Cahill's estimate of what vibrations alone would carry in the same solid fully disordered, at high temperature, and isn't the crystal's.", "An elastically stable crystal can still have unstable vibrations.", "The values leave out spin–orbit coupling.", "The remaining notes are on the crystal's structure and ground state.", "In an intermetallic compound, boride, carbide or silicide of a transition metal, the gap in r²SCAN can be too wide as well as too narrow.", "With spin–orbit coupling a gap in r²SCAN is usually too narrow, so it needn't be nearer the real one than the gap without."], "caution": "Some of these results are doubtful; see the notes after them.", "structure": {"cell": {"a": 5.69, "c": 5.216}, "sites": [["Cs", "2d", "1/3", "2/3", 0.2757], ["Pt", "1a", 0, 0, 0], ["C", "2c", 0, 0, 0.3786]], "relaxed_in": "r²SCAN", "starting_structure": "a measured one from the Crystallography Open Database"}, "values": {"bulk_modulus_GPa": 37.4, "shear_modulus_GPa": 15.5, "young_modulus_GPa": 40.9, "poisson_ratio": 0.32, "elastically_stable": true, "elastic_constants_GPa": {"C11": 36.6, "C12": 19.5, "C13": 9.2, "C33": 283, "C44": 4.7, "C14": -2.5}, "density_g_per_cm3": 5.51, "hydrostatic_bulk_modulus_GPa": 26.8, "bulk_modulus_bounds_GPa": [26.8, 48.0], "shear_modulus_bounds_GPa": [6.2, 24.8], "universal_anisotropy_index": 16, "bulk_over_shear_modulus": 2.41, "young_moduli_along_x_y_z_GPa": [22.9, 22.9, 280], "linear_compressibilities_along_x_y_z_per_TPa": [17.4, 17.4, 2.4], "longitudinal_sound_speed_km_per_s": 3.25, "transverse_sound_speed_km_per_s": 1.68, "mean_sound_speed_km_per_s": 1.88, "debye_temperature_K": 182, "minimum_lattice_thermal_conductivity_W_per_m_K": 0.39}, "ground_state": {"method": "r²SCAN", "program": "dft", "energy_above_hull_meV_per_atom": 0, "magnetic_order": "none"}, "notes_on_the_results": {"notes": ["The crystal is so anisotropic that its polycrystal's moduli are only a rough guide."]}, "run_times": {"this_property": ["r²SCAN relaxation in a fixed cell for the elastic constants (5 atoms, 150 k-points, 3 steps): 3 s on one H100 GPU.", "r²SCAN relaxation in a fixed cell for the elastic constants, 2 runs (5 atoms, 150 k-points): 8 s (3 steps) and 11 s (4 steps) on 4 vCPUs.", "r²SCAN relaxation in a fixed cell for the elastic constants (5 atoms, 150 k-points, 4 steps): 4 s on 16 vCPUs (AMD EPYC).", "Together these used 2.3 vCPU-minutes and 3 s of an H100."]}}